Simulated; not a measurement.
{"formula": "RbSrVBr6", "space_group": "P-31c", "property": "magnetocrystalline anisotropy and orbital moments", "method": {"name": "r²SCAN with spin–orbit coupling, in the projected form, by second variation", "program": "dft", "known_error": "Our tests hardly cover such a crystal, and so don't give its error. r²SCAN has no unique form for spins that can tilt. On 60 random magnets with small cells, in the DFT code but with older PAW data and coarser k-meshes, the spin–orbit part in its multicollinear form, which we trust less, differed from the projected form's by a median of 21%, and had the other sign for 6. In the projected form, second variation came within 10% of self-consistent runs for 56 of the 58 of those that had both."}, "notes": ["These values belong to the calculated collinear order, which may well not be the real one, and another order would have others.", "None of the insulators with first-row d³ or high-spin d⁵ ions that we set against measurement had a measured anisotropy over 0.3 meV per magnetic atom. Where the calculated one was larger, PBE and r²SCAN have differed by as much as a factor of two or three.", "The anisotropy is for 0 K, and includes the dipolar energy. We haven't tested the orbital moments against measurements.", "The remaining notes are on the crystal's structure and ground state.", "In our tests on five chlorides and bromides, the gap in r²SCAN with a U was up to 1.5 eV too narrow.", "r²SCAN+U+rVV10 can choose the wrong magnetic order, or give one to a crystal that really has none."], "caution": "Some of these results are doubtful; see the notes after them.", "structure": {"cell": {"a": 7.415, "c": 13.626}, "sites": [["Rb", "2b", 0, 0, 0], ["Sr", "2c", "1/3", "2/3", 0.25], ["V", "2d", "2/3", "1/3", 0.25], ["Br", "12i", 0.0477, 0.392, 0.6397]], "relaxed_in": "r²SCAN+U+rVV10 (U = 1 eV on V)", "starting_structure": "a calculated one from the Alexandria database"}, "values": {"anisotropy_constant_MJ_per_m3": -0.18, "anisotropy_energy_meV_per_magnetic_atom": -0.36, "easy_plane_at_right_angles_to": "c", "direction_is_clear_of_the_known_error": null, "spin_magnetisation_T": 0.07, "orbital_moments_μB": {"spins along c": {"V": 0.008}, "spins along [1 −1 0]": {"V": -0.032}}}, "ground_state": {"method": "r²SCAN+U+rVV10", "program": "dft", "energy_above_hull_meV_per_atom": 72, "magnetic_order": "ferromagnetic", "kind_of_order_is_decided_in_this_method": false}, "notes_on_the_results": {"notes": ["These values may be far off, even in sign, since it is an insulator whose V has 2 of one spin's d orbitals, and none of the other's, over 80% full.", "Spin–orbit coupling is added to the collinear state by second variation. In r²SCAN the spin moments within atomic spheres are V 1.83 μB. This calculation leaves out the U, so its moments and gap differ from the ground state's. Without spin–orbit coupling, and on a rough k-mesh, the gap is about 0.9 eV.", "The spins come out lying in the plane at right angles to c. Along c they cost 0.362 meV per magnetic atom more, so K = −0.179 MJ/m³.", "In meV per magnetic atom, the energy along [1 −1 0] less that along c is made of −0.361 from spin–orbit coupling in second variation and −0.001 from the dipolar fields between the atoms (without a sample's shape). Half the change in each element's spin–orbit energy is Rb +0.000, Sr +0.002, V −0.218, Br −0.132. That splits what two elements cause together equally between them, and would add up to the first part if second order were exact.", "Orbital moments are means over a site's atoms, projected on orthogonalised (Löwdin) atomic orbitals, in second variation, and positive where parallel to the atom's spin.", "The anisotropy field 2|K|/M would be 6.2 T, but no field, magnetic hardness or energy product is given as a value where μ₀M is under 0.2 T.", "The dipolar part is summed over the spin density of the run without spin–orbit coupling. It leaves out each atom's field on itself, taking an atom to be all the points that lie nearest to it. With touching spheres as the atoms, it would be −0.002 meV per magnetic atom, in place of −0.001.", "In its projected form, r²SCAN sees the spin density only along the direction that is being tested, so a tilt of the spins away from that direction has no exchange field.", "The finest k-mesh has 256 points, with a smearing of 0.05 eV. The directions are compared by their free energies at that smearing. The PAW data and the cutoff, of 429 eV, are the defaults of the DFT code.", "The remaining notes are on the crystal's structure and ground state.", "The magnetic order is undecided, since the lowest states are too close to rank with confidence. The spins lie 7.4 Å or more apart and hardly couple, so they would be paramagnetic at all but the lowest temperatures."]}, "run_times": {"this_property": ["r²SCAN single point, 2 runs (18 atoms, spin-polarised): 12 s (32 k-points) and 15 s (18 k-points) on 8 vCPUs (Intel Xeon).", "NumPy and SciPy, dipolar sum over the spin density: 17 s on 8 vCPUs (Intel Xeon).", "r²SCAN single point with force-theorem magnetic anisotropy, continued from the converged state, 2 runs (18 atoms, 32 k-points, spin-polarised): 34 s and 98 s (256-point k-mesh for the non-self-consistent bands) on 8 vCPUs (Intel Xeon).", "Together these used 23 vCPU-minutes."]}}